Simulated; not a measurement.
{"material": "amorphous Si₇₀B₂₃Ca₇ oxynitride with 19% N", "nominal_atomic_percent": {"B": 8.65, "Ca": 2.63, "N": 11.85, "O": 50.52, "Si": 26.34}, "how_its_cells_were_made": "The learned potential PET-MAD-S 1.6 cooled 6 melts of about 101 atoms (starting temperature 4000 to 4500 K) at 110 to 120 K/ps, with its pressure corrected to DFT's, to 45% of their starting temperature, and then to 300 K in a few ps. VASP, in r²SCAN+rVV10 without spin, then relaxed each glass's atoms and volume at 0 K. Springs kept the hot anions from pairing. So fast a quench leaves more disorder than a real glass has, and the composition may really crystallise or unmix.", "caution": "Some of these results are doubtful; see the notes after them.", "cell": "Number 2 of 6. One cell's values scatter about the glass's.", "atoms_in_the_cell": {"B": 10, "Ca": 2, "N": 12, "O": 51, "Si": 26}, "structure": {"method": "A learned potential's quench, last relaxed in r²SCAN+rVV10 by our DFT code.", "cubic_cell_side_angstrom": 11.066, "positions_angstrom": {"B": [[9.07, 6.71, 6.3], [10.48, 8.52, 7.27], [1.82, 1.09, 9.96], [0.33, 4.29, 2.38], [9.89, 4.18, 6.32], [4.26, 0.29, 9.21], [4.12, 7.54, 6.44], [4.32, 4.15, 8.94], [5.64, 3.92, 3.87], [6.51, 0.29, 10.42]], "Ca": [[7.21, 4.51, 7.72], [4.93, 2.59, 0.98]], "N": [[10.91, 5.66, 2.07], [9.76, 1.61, 10.85], [2.16, 10.99, 6.47], [3.89, 4.08, 10.21], [4.79, 4.34, 7.72], [8.21, 5.49, 1.06], [0.8, 0.79, 9.0], [8.17, 3.78, 9.82], [5.96, 4.11, 2.58], [0.11, 9.7, 6.9], [5.36, 3.73, 5.14], [10.15, 8.16, 8.66]], "O": [[9.15, 3.09, 6.8], [4.51, 0.29, 5.2], [1.87, 8.68, 4.89], [4.45, 0.06, 7.89], [8.13, 6.25, 9.27], [7.86, 2.78, 1.31], [8.78, 9.63, 4.43], [3.17, 0.9, 9.78], [0.36, 7.68, 0.11], [1.42, 6.2, 4.64], [8.64, 8.24, 10.79], [6.13, 8.19, 0.29], [2.86, 7.64, 2.82], [3.02, 7.87, 7.19], [2.72, 4.27, 5.67], [1.76, 5.34, 0.39], [7.42, 8.6, 8.41], [9.02, 7.22, 3.28], [3.93, 7.09, 5.17], [6.82, 9.69, 6.12], [1.06, 3.92, 3.48], [6.86, 1.61, 10.35], [7.84, 9.16, 2.06], [4.23, 8.36, 9.47], [1.42, 1.6, 0.11], [10.47, 9.26, 2.46], [1.91, 10.1, 2.25], [2.55, 6.35, 9.25], [4.41, 9.73, 3.25], [7.41, 10.5, 10.94], [10.55, 10.14, 10.35], [8.64, 4.58, 3.29], [7.76, 7.13, 6.32], [5.25, 10.99, 10.09], [4.66, 1.21, 2.58], [4.14, 6.52, 0.28], [9.21, 0.74, 8.39], [3.6, 2.2, 6.75], [10.11, 7.57, 6.3], [10.98, 0.76, 2.09], [0.08, 4.16, 5.87], [10.33, 5.48, 10.45], [6.66, 0.04, 3.91], [3.7, 9.08, 0.79], [1.64, 8.87, 9.25], [5.36, 7.67, 6.98], [11.03, 3.32, 1.49], [8.35, 0.76, 5.87], [10.94, 1.28, 6.57], [9.13, 5.33, 6.4], [0.46, 10.75, 4.34]], "Si": [[4.58, 8.04, 11.02], [3.7, 0.63, 6.53], [0.79, 0.21, 7.41], [6.82, 8.32, 6.93], [0.15, 8.7, 9.91], [8.58, 7.81, 9.23], [0.44, 10.48, 2.76], [2.84, 7.88, 8.79], [7.47, 9.02, 0.51], [1.35, 4.61, 4.94], [7.64, 10.6, 5.06], [5.03, 0.14, 3.67], [9.04, 8.82, 3.07], [9.26, 5.85, 2.43], [0.0, 1.83, 0.9], [0.32, 6.08, 0.47], [8.23, 2.46, 10.8], [2.53, 7.32, 4.37], [3.22, 9.16, 2.32], [7.55, 4.19, 2.08], [3.1, 5.53, 10.57], [10.26, 0.53, 9.65], [1.18, 9.93, 5.53], [8.71, 5.21, 10.48], [9.39, 1.44, 6.89], [4.15, 3.66, 6.27]]}}, "density": {"method": "The volume that VASP's r²SCAN+rVV10 gave after the learned potential's quench.", "known_error": "It was 4% from the measured density (root mean square) in 45 oxide glasses and dense films.", "g_per_cm3": 2.33}, "thermal_conductivity": {"method": "Calculated by the harmonic theory of Allen and Feldman, in r²SCAN+rVV10 without spin, by our plane-wave PAW DFT code. That relaxed the cell's atoms again at its volume, to 0.003 eV/Å, and found its force constants by perturbation theory, at 500 eV and Γ. They were interpolated to 4×4×4 wavevectors, with the long-ranged forces of the Born charges. A mode's diffusivity sums its couplings to the others by the heat flux, and we gave that sum's delta function a Gaussian's standard deviation of 1.6 meV, which is four spacings of the lower half of the modes. The modes have Bose–Einstein statistics, and the structure is frozen at every temperature. Anharmonicity, the long free paths of sound waves, any electrons' heat and a film's interfaces are left out.", "known_error": "It usually reads low, and it failed its check on films. For about 55 bulk oxide glasses at room temperature, it gave a median 0.8 of the measured value, and 0.65 to 1.1 for eight in ten. About a quarter of those were measured as diffusivities, which we multiplied by our own heat capacities. For 19 oxide and nitride films the median was 0.8 too, but that range was 0.5 to 1.6, and it predicted the changes between one laboratory's films no better than assuming none. In–Zn and In–Ga–Zn oxides read 0.45 to 0.75, and no oxide of Hf or Zr could be checked. Other temperatures are nearly unchecked, and the cold values can be much lower still, as Si₃N₄'s was at 100 K.", "at_300_k_w_per_m_k": 0.845, "along_x_y_and_z_at_300_k_w_per_m_k": [0.888, 0.857, 0.79], "by_temperature_w_per_m_k": {"100 K": 0.404, "150 K": 0.569, "200 K": 0.689, "250 K": 0.777, "300 K": 0.845, "400 K": 0.94, "500 K": 1.0, "600 K": 1.04}}, "dielectric_response": {"method": "Perturbation theory in r²SCAN+rVV10 by our DFT code, on a shifted 2×2×2 mesh, with the ions' part from the harmonic modes at Γ. One soft mode can dominate that part in a cell.", "known_error": "These weren't themselves checked against measurements. In 356 oxide cells both constants were a median 2% above those of a method in VASP, whose static constant erred by about 25% against measured oxides. That one was 1.6 to 1.8 times too high for five of nine films with much La or Zr, and only 0.4 to 0.6 of the four highest measured constants, those of Nb₂O₅, SrTa₂O₆, LaLuO₃ and a bismuth borate.", "electronic_dielectric_constant": 2.48, "static_dielectric_constant": 5.04, "mean_born_charges_e": {"B": 2.18, "Ca": 2.39, "N": -2.0, "O": -1.7, "Si": 3.23}}, "notes_on_the_results": {"caution": ["In this cell, as last relaxed in r²SCAN+rVV10 by our DFT code, boron has only two neighbours within 2 Å at 2 of 10 sites. The learned potential's fast quench often leaves such atoms, which a real glass needn't have. In r²SCAN+rVV10, cells with them typically have a harmonic mode at 1,800 to 2,100 cm⁻¹, which cells without them lack."]}, "run_times": ["r²SCAN+rVV10 relaxation, perturbation theory with a field and Allen–Feldman sums in our DFT code (101 atoms): 379 s on 16 vCPUs (AMD EPYC)."]}